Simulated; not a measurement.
{"formula": "Nb", "space_group": "Im-3m", "property": "relaxed structure and ground state", "method": {"name": "SCAN", "program": "VASP 6.6.1", "in_general": "The crystal is relaxed with density functional theory in VASP, a plane-wave PAW code, using SCAN, a meta-GGA functional, with spin. DFT starts from a learned potential's guess (PET-MAD or PET-OMat) where that lies near the starting structure, and from the starting structure too where the guess goes far. A few collinear magnetic orders are tried wherever a moment survives, and the relaxation keeps the starting symmetry unless such an order lowers it. All this is at 0 K, for perfectly ordered crystals, without zero-point energy, spin–orbit coupling, a Hubbard U or long-range dispersion forces. VASP gives the energies, forces and stresses, and our own optimiser moves the atoms and the cell, with the stress corrected for the finite cutoff."}, "structure": {"cell": {"a": 3.297}, "sites": [["Nb", "2a", 0, 0, 0]], "relaxed_in": "SCAN", "starting_structure": "a measured one from the Crystallography Open Database", "before_relaxation": {"space_group": "Im-3m", "cell": {"a": 3.306}, "sites": [["Nb", "2a", 0, 0, 0]]}}, "values": {"volume_Å3_per_atom": 17.92, "density_g_per_cm3": 8.61, "formation_energy_eV_per_atom": 0.0, "band_gap_eV": 0.0, "magnetic_order": "none"}, "measured": ["Measured at an unlisted temperature: a = 3.300 Å (Wyckoff, Crystal Structures, volume 1, 1963; COD 9008546). The relaxed volume is 0.3% smaller.", "The calculation began from the structure of COD 1539041 (Roberge, Journal of the Less-Common Metals 40, 161, 1975)."], "notes_on_the_results": {"notes": ["Relaxed Nb: space group Im-3m, 1 atom in the primitive cell, 17.92 Å³ per atom, 8.61 g/cm³", "Neighbours: Nb has 14 Nb (8 at 2.86 and 6 at 3.30 Å).", "Formation energy: 0.000 eV per atom, from bcc Nb (space group Im-3m).", "Magnetism: no moments. No lower state came from starting with parallel or opposed spins. The first, coarse run had moments, which died in the relaxation.", "Band gap (SCAN): none, so it is a metal. The density of states at the Fermi level, averaged over about 0.1 eV, is 1.47 per eV per atom."]}, "run_times": {"this_calculation": ["VASP, SCAN single point, 6 runs (light settings): from 19 s (1 atom, 13×13×13 k-mesh) to 9.8 min (2 atoms, 1,024 k-points, spin-polarised) on 4 vCPUs (AMD EPYC), summing to 18 min.", "The learned potential PET-OMat, finite-difference Hessian to precondition DFT's relaxation, 3 runs (1 atom): 8 to 12 s each on 4 vCPUs (AMD EPYC), summing to 32 s.", "VASP, SCAN relaxation, 3 runs (1 atom, 3 steps): from 1.8 min (19×19×19 k-mesh) to 4.4 min (14×14×14 k-mesh, spin-polarised) on 4 vCPUs (AMD EPYC), summing to 10 min.", "VASP, SCAN single point with band energies (1 atom, 14×14×14 k-mesh, bands at 198 k-points): 44 s on 4 vCPUs (AMD EPYC).", "Together these used 1.9 vCPU-hours."]}}